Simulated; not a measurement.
{"formula": "Sr2YRh4Sn3", "space_group": "P-4m2", "property": "orbital make-up of the electronic states", "method": {"name": "r²SCAN, with Löwdin's projections of the states", "program": "our DFT code", "known_error": "In our tests on 61 crystals, our DFT code and VASP agreed within 0.05 eV on a centre and 1 point on a share nine times in ten, but another choice of orbitals often changes a share by 10 to 60% of itself, and typically moves a centre by 0.1 eV, or by 0.3 for an early metal's d and 0.7 for a metal's p."}, "notes": ["Our DFT code projects the states on free atoms' orbitals, made orthogonal by Löwdin's method, and our own script averages over energy, so counts and shares are approximate.", "A shell's centre is the mean energy of the middle 80% of its filled states, over all its element's atoms, and its marks are the means around their 10% and 90% points. Its count includes its share of the bonds, so a formally empty shell has one too.", "Energies are from the Fermi level, and states are counted down to −12 eV, or −17 for Y 4d, Sn 5s and Sn 5p. A shell may have gaps between its marks, so its centre is a mean and needn't be a level. Weight in a distant band can pull a mark far out, and the centre too.", "Densities of states are of both spins, and are converged to about 5%, except beside narrow peaks and in dips. Those at the Fermi level are averaged over about 0.1 eV, so beside a steep edge they take in its tail.", "The rest of the states lies in shells that aren't named, such as most elements' outer s, or in no orbital, as between the atoms. Most metals' empty p shells aren't projected on, so their neighbours' counts and shares take in part of that weight.", "The empty d shell of Sr is projected on for the shares, and not for the counts.", "The d shells of Sr and Y are wide enough to take in part of the neighbours' states, so their weight in the filled states and at the Fermi level can be too high.", "These states are calculated without spin–orbit coupling, which would split Sn 5p."], "structure": {"cell": {"a": 4.485, "c": 11.36}, "sites": [["Sr", "2g", 0, 0.5, 0.267], ["Y", "1a", 0, 0, 0], ["Rh", "1c", 0.5, 0.5, 0.5], ["Rh", "1d", 0, 0, 0.5], ["Rh", "2g", 0, 0.5, 0.8575], ["Sn", "1b", 0.5, 0.5, 0], ["Sn", "2g", 0, 0.5, 0.6214]], "relaxed_in": "r²SCAN", "starting_structure": "a calculated one from the Alexandria database"}, "values": {"filled_shells": {"Y 4d": {"electrons_per_atom": 2.1, "centre_eV": -2.45, "lower_mark_eV": -5.5, "upper_mark_eV": -0.5}, "Rh 4d": {"electrons_per_atom": 8.6, "centre_eV": -2.31, "lower_mark_eV": -3.7, "upper_mark_eV": -1.3}, "Sn 5s": {"electrons_per_atom": 1.4, "centre_eV": -7.9, "lower_mark_eV": -8.7, "upper_mark_eV": -4.3}, "Sn 5p": {"electrons_per_atom": 2.9, "centre_eV": -2.93, "lower_mark_eV": -4.3, "upper_mark_eV": -0.6}}, "states_at_the_fermi_level_per_eV_per_atom": 0.48, "mean_states_per_eV_per_atom_in_ranges_from_the_fermi_level": {"−1.5 to 0 eV": 0.51, "−0.3 to 0 eV": 0.46, "0 to 0.3 eV": 0.56, "0 to 1.5 eV": 0.6}, "shares_at_the_fermi_level_percent": {"Rh 4d": 33, "Sn 5p": 25, "Sr 4d": 18, "Y 4d": 10, "Sn 5s": 2, "the rest": 12}, "states_at_the_fermi_level_per_eV_per_atom_of_its_element": {"Sr 4d": 0.43, "Y 4d": 0.46, "Rh 4d": 0.39, "Sn 5s": 0.029, "Sn 5p": 0.4}}, "ground_state": {"method": "r²SCAN", "program": "our DFT code", "energy_above_hull_meV_per_atom": 19, "magnetic_order": "none"}, "notes_on_the_results": {"notes": ["Within 1.5 eV of the Fermi level the density of states, per eV and atom and averaged over about 0.1 eV, is highest (1.14) at the lower end of that range. Within 1.5 eV of the Fermi level it is lowest (0.42) at −0.90 eV."]}, "run_times": {"this_property": ["Our DFT code, r²SCAN single point with density of states, 2 runs (10 atoms, 192 k-points, 1,350-point k-mesh for the density of states): 34 to 37 s each on 16 vCPUs (AMD EPYC).", "Of these, the runs added for the analysis of the shells (methods run: r²SCAN) used 9.1 vCPU-minutes.", "Of these, the runs added for the analysis of the Fermi level (methods run: r²SCAN) used 9.9 vCPU-minutes.", "A calculation may also rest on runs that weren't added for it."]}}